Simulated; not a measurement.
{"formula": "Sc4Se3S", "space_group": "Cmmm", "property": "surface energy and work function", "of": {"face": "(2 0 1)", "termination": "Sc, with Sc2Se3S at 0.13 Å beneath it as cut"}, "method": {"name": "r²SCAN on a slab", "program": "dft", "known_error": "In our r²SCAN tests, work functions were 0.2 eV too low on average and up to 0.7 (37 faces of 16 crystals), and five elements' mean surface energies within 21% of measurement; compounds' are untested."}, "notes": ["The surface stress is rough: in our test on one face of a metal, it went from 0.8 to 1.9 N/m with the mesh and the thickness.", "The cut breaks 10.3 Sc–Se (2.71 to 2.84 Å), 8.6 Sc–Sc (3.45 to 3.61 Å) and 3.4 Sc–S (2.57 Å) bonds per nm², for the two new faces together.", "The slab is bare and stoichiometric. A learned potential (PET-OMat) chose its cut and starting positions, from which r²SCAN relaxed it. A reconstruction may have been missed, and no other thickness was tried."], "values": {"surface_energy_J_per_m2": 0.54, "work_function_eV": 2.88, "tensile_surface_stress_averaged_over_directions_N_per_m": 2.5, "outer_atoms_move_out_from_slab_middle_A": {"Sc": -0.33}}, "structure": {"cell": {"a": 7.668, "b": 10.813, "c": 3.807}, "sites": [["Sc", "4g", 0.2251, 0, 0], ["Sc", "4j", 0, 0.2347, 0.5], ["Se", "2c", 0.5, 0, 0.5], ["Se", "4e", 0.25, 0.25, 0], ["S", "2d", 0, 0, 0.5]], "relaxed_in": "r²SCAN", "starting_structure": "a calculated one from the Alexandria database", "slab": {"atoms": 32, "thickness_A": 10.8, "surface_cell": {"a": 7.64, "b": 7.64, "gamma": 90.0}}}, "ground_state": {"method": "r²SCAN", "program": "dft", "energy_above_hull_meV_per_atom": 36, "magnetic_order": "none"}, "run_times": {"this_property": ["The learned potential PET-OMat, first guess at the structure, which DFT may not use (8 atoms): 9 s on 4 vCPUs (AMD EPYC).", "The learned potential PET-OMat, screening and relaxations of candidate slabs, 3 runs (at most 112 atoms): from 24 s (1 face) to 3.1 min (13 faces) on 16 vCPUs, summing to 4.1 min.", "r²SCAN relaxation in a fixed cell (24 atoms, 50 k-points, cell with vacuum, 4 steps): 2.6 min on 4 vCPUs (Intel Xeon Platinum 8375C).", "r²SCAN single point (24 atoms, 120 k-points, cell with vacuum): 4 s on one H100 GPU.", "r²SCAN single point, 2 runs (8 atoms): 43 s (1,536 k-points) and 74 s (1,440 k-points) on 4 vCPUs.", "r²SCAN relaxation in a fixed cell, 2 runs (cell with vacuum): 83 s (32 atoms, 25 k-points, 4 steps) and 2.1 min (48 atoms, 30 k-points, 6 steps) on 16 vCPUs (AMD EPYC).", "r²SCAN single point, 3 runs: from 34 s (32 atoms, 64 k-points, cell with vacuum) to 1.8 min (48 atoms, 72 k-points, cell with vacuum) on 16 vCPUs (AMD EPYC), summing to 3.0 min.", "Together these used 3.1 vCPU-hours and 4 s of an H100.", "These runs were for 3 cuts of its faces together."]}}